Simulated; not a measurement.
{"material": "amorphous Al₆₈Y₂₅Si₇ oxide", "family": "silicate glasses and oxynitrides", "design": {"base": "Al", "second": "Si", "second_percent": 7, "third": "Y", "third_percent": 25, "fourth": null, "fourth_percent": 0, "nitrogen": 0}, "nominal_atomic_percent": {"Al": 26.82, "O": 60.55, "Si": 2.76, "Y": 9.86}, "method": "The learned potential PET-MAD-S 1.6 cooled 6 melts of about 98 atoms (starting temperature 3300 to 3700 K) at 74 to 82 K/ps, with its pressure corrected to DFT's, to 45% of their starting temperature, and then to 300 K in a few ps. r²SCAN+rVV10 then relaxed each glass's atoms and volume at 0 K. Springs kept the hot anions from pairing. So fast a quench leaves more disorder than a real glass has, and the composition may really crystallise or unmix. VASP then calculated the cells in r²SCAN+rVV10 at one k-point, without spin. A cell counts as relaxed if no force is over 0.15 eV/Å. A learned potential proposes how the ions follow a strain or a field, and directions in which it slides are pinned. That can leave one cell's modulus a fifth too high. The moduli are Voigt's averages, an upper bound. Neighbours are counted within 1.32 times the cation's usual distance to its three nearest anions, and their means are over the cations. The mean bond length averages each kind of bond's median. The formation energy is from the elements' crystals and molecules, whose runs had their own cutoff and k-meshes, with no correction. The electrons' responses are plain r²SCAN's. The spectrum is of independent electrons on a finer mesh, with the empty bands raised by HSE06's shift. Tauc's line is fitted where α is 30,000 to 200,000 per cm, and no gap is given where it ends well below the cells' lowest transitions. The index is at 633 nm, from ε∞ in a finite field, with that spectrum's dispersion.", "check_against_measurements": {"summary": "Against measurements on dense films and bulk glasses of oxides and oxynitrides, this method's mean error, and its root-mean-square error in a change, were: density 1% low and 5% (45 cases); Young's modulus 18% low and 21% (29 cases); index 1% high and 3% (34 cases); dielectric constant κ 3% low and 37% (76 cases); Tauc gap 13% low and 23% (31 cases, and 1 with no value). Over amorphous materials of all sorts, they were 1% high and 2% for 50 bond lengths, and 1% high and 13% for 53 coordination numbers. No formation energy or thermal conductivity was compared.", "properties": {"density": {"bar": "met", "least_change_taken_as_resolved": "12%"}, "Young's modulus": {"bar": "missed, with an error in a change of 21% (23% among films), against a bar of 11% and 64% for predicting no change", "least_change_taken_as_resolved": "26%"}, "refractive index": {"bar": "missed, with an error in a change of 4.1% among films, against a bar of 3.5% and 19% for predicting no change", "least_change_taken_as_resolved": "7%"}, "dielectric constant κ": {"bar": "missed, with an error in a change of 37% (45% among films), against a bar of 15% and 90% for predicting no change", "least_change_taken_as_resolved": "45%"}, "Tauc gap": {"bar": "missed, with an error in a change of 23%, against a bar of 9% and 39% for predicting no change", "least_change_taken_as_resolved": "26%"}, "mean bond length": {"bar": "missed, with an error in a change of 2.7% among films, against a bar of 2% and 22% for predicting no change", "least_change_taken_as_resolved": "4%"}, "mean coordination number": {"bar": "missed, with an error in a change of 13% (15% among films), against a bar of 10% and 69% for predicting no change", "least_change_taken_as_resolved": "17%"}}}, "density_g_per_cm3": {"mean": 3.672, "standard_error": 0.069, "cells": 6}, "youngs_modulus_gpa": {"mean": 134.704, "standard_error": 9.388, "cells": 6}, "refractive_index": {"mean": 1.743, "standard_error": 0.016, "cells": 4}, "static_dielectric_constant": {"mean": 11.105, "standard_error": 0.494, "cells": 4}, "tauc_gap_ev": {"mean": 6.082, "standard_error": 0.044, "cells": 4}, "mean_coordination": {"mean": 4.948, "standard_error": 0.09, "cells": 6}, "mean_bond_length_angstrom": {"mean": 1.956, "standard_error": 0.006, "cells": 6}, "formation_energy_ev_per_atom": {"mean": -3.385, "standard_error": 0.01, "cells": 6}, "reuss_lower_bound_on_youngs_modulus_gpa": 126.487, "neighbours": {"Al": {"O": {"number": 4.43, "median_distance_angstrom": 1.789}}, "O": {"Al": {"number": 1.955, "median_distance_angstrom": 1.789}, "Si": {"number": 0.19, "median_distance_angstrom": 1.631}, "Y": {"number": 1.075, "median_distance_angstrom": 2.318}}, "Si": {"O": {"number": 4.0, "median_distance_angstrom": 1.631}}, "Y": {"O": {"number": 6.638, "median_distance_angstrom": 2.318}}}, "spectrum": {"note": "Near and below the gap it includes the defect states that so fast a quench leaves.", "photon_energy_ev": [5.1, 5.6, 6.1, 6.6, 7.1, 7.6, 8.1, 8.6, 9.1], "epsilon_2": [0.0, 0.003, 0.053, 0.16, 0.428, 0.868, 1.463, 2.076, 2.569]}, "notes_on_the_results": {"remarks": ["HSE06's highest filled and lowest empty levels at Γ, which may be a defect's, lie 5.65, 5.31, 5.35, 5.77 eV apart in the cells. It puts the six levels on each side of the gap 1.17 eV further apart, on average, than r²SCAN does.", "Tauc's line is fitted to the cells' mean r²SCAN spectrum of independent electrons, raised by that much, where α is 30,000 to 200,000 cm⁻¹. α first reaches 10,000 cm⁻¹ at 6.15 eV and 100,000 cm⁻¹ at 7.35 eV.", "The cells' own indices are 1.734, 1.701, 1.766, 1.771, and those cells' mean density is 3.706 g/cm³."]}, "run_times": ["melt and quench on the learned potential PET-MAD-S 1.6 (with VASP's single points, to correct its pressure), 6 runs (96 to 99 atoms): 5,171 to 6,108 s each on 4 vCPUs (AMD EPYC).", "r²SCAN+rVV10 relaxation in VASP, 6 runs (96 to 99 atoms): 289 to 418 s each on 16 vCPUs (AMD EPYC, Intel Xeon).", "r²SCAN response to a field in VASP, 4 runs (96 to 99 atoms): 794 to 1,139 s each on 16 vCPUs (AMD EPYC, Intel Xeon).", "r²SCAN+rVV10 force constants in VASP, 4 runs (96 to 99 atoms): 323 to 560 s each on 16 vCPUs (AMD EPYC, Intel Xeon).", "r²SCAN+rVV10 elastic constants in VASP, 6 runs (96 to 99 atoms): 677 to 1,140 s each on 16 vCPUs (AMD EPYC, Intel Xeon).", "HSE06 levels in VASP, 4 runs (96 to 99 atoms): 111 to 162 s each on 16 vCPUs (AMD EPYC, Intel Xeon).", "r²SCAN optical spectrum in VASP, 4 runs (96 to 99 atoms): 536 to 755 s each on 16 vCPUs (AMD EPYC, Intel Xeon)."]}